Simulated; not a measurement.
{"material": "amorphous Zr₄₃Ti₂₉Hf₁₅Al₁₃ oxide", "family": "amorphous high-κ oxides", "design": {"base": "Zr", "second": "Hf", "second_percent": 15, "third": "Ti", "third_percent": 29, "fourth": "Al", "fourth_percent": 13, "nitrogen": 0}, "nominal_atomic_percent": {"Al": 4.43, "Hf": 5.11, "O": 65.93, "Ti": 9.88, "Zr": 14.65}, "method": "One cell of this glass, which learned potentials quenched from the melt and DFT then relaxed. One cell's values scatter about the glass's. Springs kept the hot anions from pairing. So fast a quench leaves more disorder than a real glass has, and the composition may really crystallise or unmix. VASP then calculated the cells in r²SCAN+rVV10 at one k-point, without spin. A cell counts as relaxed if no force is over 0.15 eV/Å. A learned potential proposes how the ions follow a strain or a field, and directions in which it slides are pinned. That can leave one cell's modulus a fifth too high. The moduli are Voigt's averages, an upper bound. Neighbours are counted within 1.32 times the cation's usual distance to its three nearest anions, and their means are over the cations. The mean bond length averages each kind of bond's median. The formation energy is from the elements' crystals and molecules, whose runs had their own cutoff and k-meshes, with no correction. The electrons' responses are plain r²SCAN's. The spectrum is of independent electrons on a finer mesh, with the empty bands raised by HSE06's shift. Tauc's line is fitted where α is 30,000 to 200,000 per cm, and no gap is given where it ends well below the cells' lowest transitions. The index is at 633 nm, from ε∞ in a finite field, with that spectrum's dispersion.", "check_against_measurements": {"summary": "Against measurements on dense films and bulk glasses of oxides and oxynitrides, this method's mean error, and its root-mean-square error in a change, were: density 1% low and 5% (45 cases); Young's modulus 18% low and 21% (29 cases); index 1% high and 3% (34 cases); dielectric constant κ 3% low and 37% (76 cases); Tauc gap 13% low and 23% (31 cases, and 1 with no value). Over amorphous materials of all sorts, they were 1% high and 2% for 50 bond lengths, and 1% high and 13% for 53 coordination numbers. No formation energy or thermal conductivity was compared.", "properties": {"density": {"bar": "met", "least_change_taken_as_resolved": "12%"}, "Young's modulus": {"bar": "missed, with an error in a change of 21% (23% among films), against a bar of 11% and 64% for predicting no change", "least_change_taken_as_resolved": "26%"}, "refractive index": {"bar": "missed, with an error in a change of 4.1% among films, against a bar of 3.5% and 19% for predicting no change", "least_change_taken_as_resolved": "7%"}, "dielectric constant κ": {"bar": "missed, with an error in a change of 37% (45% among films), against a bar of 15% and 90% for predicting no change", "least_change_taken_as_resolved": "57%"}, "Tauc gap": {"bar": "missed, with an error in a change of 23%, against a bar of 9% and 39% for predicting no change", "least_change_taken_as_resolved": "26%"}, "mean bond length": {"bar": "missed, with an error in a change of 2.7% among films, against a bar of 2% and 22% for predicting no change", "least_change_taken_as_resolved": "4%"}, "mean coordination number": {"bar": "missed, with an error in a change of 13% (15% among films), against a bar of 10% and 69% for predicting no change", "least_change_taken_as_resolved": "17%"}}}, "known_limit": "In the comparison with measurements, five of nine films with much La or Zr had a calculated κ of 1.6 to 1.8 times the measured one, though two of LaLuO₃ had a third too little. So a rise in κ that comes from adding either may not be real.", "atoms_in_the_cell": {"Al": 4, "Hf": 5, "O": 64, "Ti": 10, "Zr": 14}, "density_g_per_cm3": 5.346, "youngs_modulus_gpa": 132.747, "mean_coordination": 5.818, "mean_bond_length_angstrom": 2.044, "formation_energy_ev_per_atom": -3.51, "bulk_modulus_gpa": 119.051, "shear_modulus_gpa": 50.507, "failures": [], "structure_from_the_learned_potential": {"cubic_cell_side_angstrom": 10.572, "positions_angstrom": {"Al": [[5.036, 10.571, 7.683], [7.634, 9.617, 6.081], [3.399, 7.944, 3.6], [3.093, 6.471, 5.97]], "Hf": [[3.739, 3.339, 8.603], [0.431, 6.337, 8.015], [3.872, 4.582, 3.329], [7.23, 4.05, 3.106], [4.327, 7.016, 8.795]], "O": [[9.344, 9.948, 5.713], [6.244, 6.193, 9.074], [1.096, 0.215, 9.162], [9.967, 3.208, 9.409], [1.682, 9.882, 6.45], [7.146, 1.333, 0.072], [5.478, 3.65, 4.31], [5.591, 8.585, 10.014], [9.15, 0.556, 8.654], [2.878, 4.832, 5.325], [2.754, 8.337, 2.0], [1.995, 3.54, 3.351], [2.211, 7.155, 7.425], [9.848, 0.419, 0.649], [3.474, 5.242, 8.611], [2.299, 5.704, 2.342], [4.627, 0.708, 6.104], [3.916, 3.029, 1.927], [7.939, 3.35, 5.038], [2.534, 1.67, 4.909], [7.19, 0.659, 4.959], [4.132, 9.494, 4.163], [0.275, 4.676, 6.801], [2.861, 2.421, 10.295], [1.013, 5.701, 9.83], [5.145, 1.292, 8.894], [0.178, 8.387, 8.557], [7.674, 5.942, 4.088], [9.778, 0.68, 3.13], [2.82, 8.087, 9.906], [3.947, 10.528, 0.419], [4.055, 9.166, 7.908], [6.879, 8.652, 4.686], [8.329, 8.907, 9.983], [4.843, 3.435, 6.99], [7.266, 8.016, 7.001], [6.797, 10.401, 7.508], [5.617, 1.107, 2.336], [7.656, 9.83, 2.027], [7.989, 2.283, 2.659], [4.377, 6.422, 0.284], [7.621, 4.481, 0.235], [1.51, 9.902, 4.025], [7.496, 5.513, 6.611], [0.536, 3.65, 1.251], [7.414, 2.467, 7.511], [0.462, 8.727, 0.604], [4.714, 6.755, 6.678], [10.497, 6.286, 1.449], [4.545, 6.6, 4.045], [10.032, 8.502, 3.341], [5.193, 3.642, 10.145], [10.428, 6.027, 4.084], [9.883, 7.055, 6.344], [5.677, 4.901, 2.116], [10.427, 1.909, 6.304], [9.043, 4.714, 2.347], [2.048, 2.694, 7.585], [2.213, 7.548, 4.856], [1.856, 0.96, 1.85], [5.456, 8.705, 2.002], [10.376, 3.531, 4.389], [7.56, 7.007, 1.266], [9.16, 6.048, 9.005]], "Ti": [[6.995, 8.578, 0.657], [8.316, 0.908, 1.522], [4.143, 8.828, 0.681], [2.152, 2.626, 1.422], [7.687, 6.599, 8.07], [2.897, 0.01, 5.197], [5.895, 5.165, 0.26], [9.974, 9.641, 9.802], [7.392, 1.19, 8.692], [0.554, 4.68, 2.852]], "Zr": [[9.126, 1.544, 4.756], [6.271, 6.862, 5.389], [6.036, 2.454, 5.906], [1.762, 6.878, 0.747], [9.006, 6.876, 2.711], [4.948, 1.732, 0.516], [5.965, 10.134, 3.434], [2.048, 9.249, 8.324], [0.594, 10.062, 2.2], [9.316, 5.058, 5.509], [0.283, 8.598, 5.211], [0.245, 1.872, 8.301], [1.541, 3.258, 5.584], [9.608, 4.7, 0.104]]}}, "structure_relaxed_by_dft": {"cubic_cell_side_angstrom": 10.55, "positions_angstrom": {"Al": [[5.028, 0.007, 7.659], [7.621, 9.593, 6.069], [3.382, 7.921, 3.594], [3.08, 6.455, 5.981]], "Hf": [[3.726, 3.343, 8.582], [0.417, 6.318, 7.997], [3.865, 4.57, 3.33], [7.215, 4.048, 3.068], [4.319, 7.023, 8.767]], "O": [[9.331, 9.923, 5.712], [6.224, 6.184, 9.061], [1.093, 0.218, 9.153], [9.922, 3.199, 9.399], [1.672, 9.875, 6.44], [7.14, 1.314, 0.072], [5.474, 3.658, 4.298], [5.557, 8.566, 9.99], [9.137, 0.541, 8.629], [2.876, 4.828, 5.326], [2.72, 8.338, 2.002], [1.998, 3.532, 3.355], [2.2, 7.147, 7.42], [9.83, 0.397, 0.649], [3.456, 5.245, 8.581], [2.305, 5.694, 2.346], [4.641, 0.704, 6.075], [3.909, 3.008, 1.923], [7.921, 3.353, 5.011], [2.553, 1.669, 4.9], [7.185, 0.656, 4.951], [4.134, 9.458, 4.151], [0.264, 4.653, 6.797], [2.833, 2.425, 10.263], [0.999, 5.672, 9.804], [5.133, 1.296, 8.871], [0.16, 8.375, 8.514], [7.656, 5.927, 4.067], [9.773, 0.649, 3.12], [2.813, 8.082, 9.887], [3.928, 10.527, 0.415], [4.045, 9.151, 7.882], [6.88, 8.634, 4.665], [8.292, 8.874, 9.949], [4.849, 3.436, 6.978], [7.243, 8.0, 6.983], [6.787, 10.38, 7.49], [5.658, 1.125, 2.332], [7.648, 9.785, 2.035], [8.019, 2.285, 2.661], [4.334, 6.406, 0.286], [7.579, 4.46, 0.285], [1.524, 9.874, 4.019], [7.449, 5.489, 6.599], [0.532, 3.648, 1.264], [7.42, 2.462, 7.495], [0.46, 8.692, 0.575], [4.703, 6.76, 6.665], [10.481, 6.279, 1.451], [4.544, 6.589, 4.019], [10.029, 8.485, 3.337], [5.165, 3.637, 10.127], [10.404, 6.016, 4.074], [9.842, 7.024, 6.331], [5.639, 4.89, 2.11], [10.41, 1.905, 6.285], [9.032, 4.722, 2.351], [2.049, 2.685, 7.565], [2.213, 7.529, 4.86], [1.862, 0.952, 1.852], [5.434, 8.696, 1.994], [10.356, 3.524, 4.369], [7.527, 6.985, 1.259], [9.13, 6.026, 8.988]], "Ti": [[6.968, 8.559, 0.656], [8.306, 0.893, 1.53], [4.119, 8.828, 0.685], [2.143, 2.615, 1.412], [7.663, 6.58, 8.048], [2.893, 0.0, 5.182], [5.861, 5.161, 0.259], [9.94, 9.611, 9.767], [7.387, 1.183, 8.676], [0.551, 4.678, 2.86]], "Zr": [[9.119, 1.546, 4.727], [6.252, 6.842, 5.361], [6.043, 2.466, 5.887], [1.776, 6.84, 0.736], [8.99, 6.882, 2.699], [4.951, 1.732, 0.518], [5.959, 10.123, 3.448], [2.038, 9.235, 8.312], [0.613, 10.01, 2.182], [9.285, 5.037, 5.5], [0.29, 8.597, 5.221], [0.248, 1.873, 8.283], [1.545, 3.247, 5.566], [9.58, 4.687, 0.115]]}}, "run_times": ["melt and quench on the learned potential PET-MAD-S 1.6 (with VASP's single points, to correct its pressure), 6 runs (97 to 100 atoms): 7,050 to 7,320 s each on 4 vCPUs (AMD EPYC).", "r²SCAN+rVV10 relaxation in VASP, 6 runs (97 to 100 atoms): 320 to 873 s each on 16 vCPUs (AMD EPYC).", "r²SCAN response to a field in VASP, 4 runs (97 to 100 atoms): 1,435 to 3,286 s each on 16 vCPUs (AMD EPYC, Intel Xeon).", "r²SCAN+rVV10 force constants in VASP, 4 runs (97 to 100 atoms): 649 to 1,382 s each on 16 vCPUs (AMD EPYC).", "r²SCAN+rVV10 elastic constants in VASP, 6 runs (97 to 100 atoms): 879 to 1,309 s each on 16 vCPUs (AMD EPYC, Intel Xeon).", "HSE06 levels in VASP, 4 runs (97 to 100 atoms): 227 to 291 s each on 16 vCPUs (AMD EPYC).", "r²SCAN optical spectrum in VASP, 4 runs (97 to 100 atoms): 719 to 991 s each on 16 vCPUs (AMD EPYC, Intel Xeon)."]}